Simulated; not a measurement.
{"formula": "CuGe2Se4", "space_group": "P-42m", "property": "orbital make-up of the electronic states", "method": {"name": "r²SCAN+rVV10, with Löwdin's projections of the states", "program": "our DFT code", "known_error": "In our tests on 61 crystals, our DFT code and VASP agreed within 0.05 eV on a centre and 1 point on a share nine times in ten, but another choice of orbitals often changes a share by 10 to 60% of itself, and typically moves a centre by 0.1 eV, or by 0.3 for an early metal's d and 0.7 for a metal's p."}, "notes": ["Our DFT code projects the states on free atoms' orbitals, made orthogonal by Löwdin's method, and our own script averages over energy, so counts and shares are approximate.", "A shell's centre is the mean energy of the middle 80% of its filled states, over all its element's atoms, and its marks are the means around their 10% and 90% points. Its count includes its share of the bonds, so a formally empty shell has one too.", "Energies are from the Fermi level, and states are counted down to −12 eV, or −17 for Ge 4s, Ge 4p and Se 4p. A shell may have gaps between its marks, so its centre is a mean and needn't be a level. Weight in a distant band can pull a mark far out, and the centre too.", "Densities of states are of both spins, and are converged to about 5%, except beside narrow peaks and in dips. Those at the Fermi level are averaged over about 0.1 eV, so beside a steep edge they take in its tail.", "The rest of the states lies in shells that aren't named, such as most elements' outer s, or in no orbital, as between the atoms. Most metals' empty p shells aren't projected on, so their neighbours' counts and shares take in part of that weight.", "These states are calculated without spin–orbit coupling, which would split Se 4p."], "structure": {"cell": {"a": 5.574, "c": 5.374}, "sites": [["Cu", "1a", 0, 0, 0], ["Ge", "2f", 0.5, 0, 0.5], ["Se", "4n", 0.2613, 0.2613, 0.2266]], "relaxed_in": "r²SCAN+rVV10", "starting_structure": "a calculated one from the Alexandria database"}, "values": {"filled_shells": {"Cu 3d": {"electrons_per_atom": 9.7, "centre_eV": -2.71, "lower_mark_eV": -4.2, "upper_mark_eV": -1.5}, "Ge 4s": {"electrons_per_atom": 1.5, "centre_eV": -9.67, "lower_mark_eV": -15.2, "upper_mark_eV": -3.1}, "Ge 4p": {"electrons_per_atom": 2.2, "centre_eV": null, "lower_mark_eV": null, "upper_mark_eV": -2.5}, "Se 4p": {"electrons_per_atom": 4.4, "centre_eV": -4.08, "lower_mark_eV": -7.2, "upper_mark_eV": -1.5}}, "states_at_the_fermi_level_per_eV_per_atom": 0.34, "mean_states_per_eV_per_atom_in_ranges_from_the_fermi_level": {"−1.5 to 0 eV": 0.31, "−0.3 to 0 eV": 0.31, "0 to 0.3 eV": 0.39, "0 to 1.5 eV": 0.33}, "shares_at_the_fermi_level_percent": {"Se 4p": 49, "Ge 4s": 22, "Ge 4p": 15, "Cu 3d": 5, "the rest": 9}, "states_at_the_fermi_level_per_eV_per_atom_of_its_element": {"Cu 3d": 0.12, "Ge 4s": 0.26, "Ge 4p": 0.18, "Se 4p": 0.29}}, "ground_state": {"method": "r²SCAN+rVV10", "program": "our DFT code", "energy_above_hull_meV_per_atom": 88, "magnetic_order": "none"}, "notes_on_the_results": {"notes": ["Part of Ge 4p lies far down, among the s bands, which pull its lower mark down to −14.4 eV, and can pull its centre too, which comes out at −6.20 eV, so neither is given as a value.", "Within 1.5 eV of the Fermi level the density of states, per eV and atom and averaged over about 0.1 eV, is highest (1.08) at −1.45 eV. It stays above half of that from −2.43 to −1.23 eV, which reaches beyond those 1.5 eV. Within 1.5 eV of the Fermi level it is lowest (0.005) at −0.90 eV."]}, "run_times": {"this_property": ["Our DFT code, r²SCAN+rVV10 single point with density of states (7 atoms, 7×7×7 k-mesh, 12×12×12 k-mesh for the density of states): 21 s on 16 vCPUs (AMD EPYC)."]}}